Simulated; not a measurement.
{"formula": "YbP", "space_group": "Fm-3m", "property": "relaxed structure and ground state", "method": {"name": "PBEsol", "program": "dft", "in_general": "The crystal is relaxed with density functional theory in a plane-wave PAW code, using PBEsol, a GGA functional, with spin. DFT starts from a learned potential's guess (PET-MAD or PET-OMat) where that lies near the starting structure, and from the starting structure too where the guess goes far. A few collinear magnetic orders are tried wherever a moment survives, and the relaxation keeps the starting symmetry unless such an order lowers it. All this is at 0 K, for perfectly ordered crystals, without zero-point energy, spin–orbit coupling, a Hubbard U or long-range dispersion forces.", "caveats": ["PBEsol puts Yb's filled 4f levels too high, which narrows the gap of a compound of divalent Yb or closes it, and its volume can be 10% too small."]}, "notes": ["PBEsol puts Yb's filled 4f levels too high, which narrows the gap of a compound of divalent Yb or closes it, and its volume can be 10% too small."], "values": {"volume_Å3_per_atom": 20.98, "density_g_per_cm3": 8.07, "formation_energy_eV_per_atom": -1.248, "band_gap_eV": 0.0, "magnetic_order": "none"}, "structure": {"cell": {"a": 5.516}, "sites": [["Yb", "4a", 0, 0, 0], ["P", "4b", 0.5, 0.5, 0.5]], "relaxed_in": "PBEsol", "starting_structure": "a calculated one from the Materials Project", "before_relaxation": {"space_group": "Fm-3m", "cell": {"a": 5.8}, "sites": [["Yb", "4a", 0, 0, 0], ["P", "4b", 0.5, 0.5, 0.5]]}}, "notes_on_the_results": {"notes": ["Relaxed YbP: space group Fm-3m, 2 atoms in the primitive cell, 20.98 Å³ per atom, 8.07 g/cm³", "Neighbours: Yb has 6 P at 2.76 Å [YbP₆ octahedron]. P has 6 Yb at 2.76 Å. The shortest Yb–Yb distance is 3.90 Å.", "Formation energy: −1.248 eV per atom, from fcc Yb (space group Fm-3m) and black P (space group Cmce; measured enthalpies usually start from red P or else from white P, which lies higher).", "Magnetism: no moments. No lower state came from starting with parallel or opposed spins.", "Band gap (PBEsol): none, so it is a metal. The density of states at the Fermi level, averaged over about 0.1 eV, is 1.51 per eV per atom."]}, "run_times": {"this_calculation": ["PBEsol single point, 8 runs: from 1 s (2 atoms, 12×12×12 k-mesh, light settings) to 47 s (4 atoms, 864 k-points, spin-polarised, light settings) on 4 vCPUs, summing to 81 s.", "PBEsol relaxation, 2 runs (2 atoms): 5 s (12×12×12 k-mesh, 5 steps) and 8 s (17×17×17 k-mesh, 4 steps) on 4 vCPUs (AMD EPYC).", "PBEsol single point with band energies (2 atoms, 1,024 k-points, bands at 177 k-points): 2 s on 4 vCPUs (AMD EPYC).", "Together these used 6.4 vCPU-minutes."]}}